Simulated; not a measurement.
{"formula": "PbBiO2Cl", "space_group": "Cmcm", "property": "relaxed structure and ground state", "method": {"name": "PBEsol", "program": "dft", "in_general": "The crystal is relaxed with density functional theory in a plane-wave PAW code, using PBEsol, a GGA functional, with spin. DFT starts from a learned potential's guess (PET-MAD or PET-OMat) where that lies near the starting structure, and from the starting structure too where the guess goes far. A few collinear magnetic orders are tried wherever a moment survives, and the relaxation keeps the starting symmetry unless such an order lowers it. All this is at 0 K, for perfectly ordered crystals, without zero-point energy, spin–orbit coupling, a Hubbard U or long-range dispersion forces.", "caveats": ["Spin–orbit coupling, which is left out, may narrow this gap. In our tests on 266 insulators with bismuth, pooled over methods from PBE and r²SCAN to hybrids and G₀W₀, it took 0.45 eV off the gap in the median, and up to 1.7."]}, "values": {"volume_Å3_per_atom": 19.16, "density_g_per_cm3": 8.38, "formation_energy_eV_per_atom": -1.318, "band_gap_eV": 1.95, "least_direct_gap_eV": 1.99, "magnetic_order": "none"}, "structure": {"cell": {"a": 5.614, "b": 12.264, "c": 5.567}, "sites": [["Pb", "4c", 0, 0.1084, 0.25], ["Bi", "4c", 0, 0.4092, 0.25], ["O", "8e", 0.2618, 0, 0], ["Cl", "4c", 0, 0.7548, 0.25]], "relaxed_in": "PBEsol", "starting_structure": "a measured one from the Crystallography Open Database", "before_relaxation": {"space_group": "Cmcm", "cell": {"a": 5.627, "b": 12.425, "c": 5.575}, "sites": [["Pb", "4c", 0, 0.115, 0.25], ["Bi", "4c", 0, 0.41, 0.25], ["O", "8e", 0.25, 0, 0], ["Cl", "4c", 0, 0.75, 0.25]]}}, "measured": ["Measured at an unlisted temperature: a = 5.627 Å, b = 12.425 Å and c = 5.575 Å (Arkiv for Mineralogi och Geologi 2, 565, 1960; COD 9012425). The relaxed volume is 1.7% smaller. In the measured cell, the relaxed fractional coordinates put every atom within 0.09 Å of its measured place."], "notes_on_the_results": {"notes": ["Relaxed PbBiO₂Cl: space group Cmcm, 10 atoms in the primitive cell, 19.16 Å³ per atom, 8.38 g/cm³", "Neighbours: Pb has 4 O at 2.42 Å and 4 Cl (2 at 3.25 and 2 at 3.33 Å). Bi has 4 O at 2.23 Å and 4 Cl (2 at 3.39 and 2 at 3.43 Å). O has 2 Bi at 2.23 Å and 2 Pb at 2.42 Å. Cl has 4 Pb (2 at 3.25 and 2 at 3.33 Å) and 4 Bi (2 at 3.39 and 2 at 3.43 Å). The shortest Bi–Bi distance is 3.56 Å, Pb–Bi 3.69 Å and Pb–Pb 3.85 Å.", "Formation energy: −1.318 eV per atom, from fcc Pb (space group Fm-3m), rhombohedral Bi (space group R-3m), O₂ molecules and Cl₂ molecules.", "Magnetism: no moments survive from a start with parallel spins.", "Band gap (PBEsol): 1.95 eV, indirect, from a point near k = (0.57, 0, 0.43) to Γ. The least direct gap is 1.99 eV, at Γ. Spin–orbit coupling, which is left out, may narrow this gap. In our tests on 266 insulators with bismuth, pooled over methods from PBE and r²SCAN to hybrids and G₀W₀, it took 0.45 eV off the gap in the median, and up to 1.7. Here k is in the reciprocal axes of the conventional cell."]}, "run_times": {"this_calculation": ["PBEsol single point (10 atoms, 48 k-points, spin-polarised): 5 s on 4 vCPUs (AMD EPYC).", "PBEsol relaxation, 2 runs (10 atoms): 6 s (200 k-points, 2 steps) and 7 s (48 k-points, 7 steps) on 4 vCPUs (AMD EPYC).", "PBEsol single point with band energies, 3 runs (10 atoms, 48 k-points): from 5 s (bands at 34 k-points) to 6 s (bands at 59 k-points) on 4 vCPUs (AMD EPYC), summing to 16 s.", "Together these used 2.3 vCPU-minutes."]}}